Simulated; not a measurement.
{"formula": "CaSeO4", "space_group": "I4_1/a", "property": "point defect", "of": {"defect": "N on O's site"}, "method": {"name": "r²SCAN supercell at one k-point, searched from several starting structures in PBEsol, corrected for its size, and set against HSE06's band edges", "program": "VASP 6.6.1, with our DFT code for the band edges and the permittivity, and pydefect 0.10.1 for the correction", "known_error": "Twenty-four acceptors' levels were 0.26 eV from measured ones on average, and mostly too deep; formation energies were 0.5 eV off for Schottky and Frenkel pairs, nearly all in halides, and a like calculation of neutral oxygen vacancies was 0.8 eV off."}, "notes": ["Charges from +3 to −1 were calculated, in a supercell of 60 atoms whose images lie 9.9 Å apart. There, at one mean-value k-point, away from Γ, VASP relaxed 16 defect structures with PBEsol, and then, with r²SCAN, the best at each charge that the defect held. A relaxation stops, often at its first step in the second functional, once it is predicted to gain under 4 meV more in the first or 8 meV in the second, and that gain is counted. One that runs out of steps may have up to 50 meV left. The size correction (after Kumagai and Oba) uses a static permittivity of 8.7 to 10.1 by axis.", "No charge more positive than +3 was calculated, though it may reach one, so a level may be missing, and the formation energy too high. Only the nearest neighbours are listed, so longer bonds may be left out. HSE06 often makes so wide a gap too narrow, by a few tenths of an eV or, in the widest, by over 2 eV, so levels may lie further from one edge or both than is given, and one just inside the true gap may be missed. The edges' error also passes into the formation energies of charged states, and of those with a shallow or localised carrier.", "The remaining notes are on the crystal's structure and ground state.", "The gap in r²SCAN is typically 20 to 30% too narrow, by our tests."], "caution": "Some of these results are doubtful; see the notes after them.", "values": {"host_band_gap_eV": 5.78, "stable_charges": [3, 2, 1, 0, -1], "further_charges_may_be_stable": true, "transition_levels": [{"charges": "+3/+2", "above_valence_band_eV": 1.28, "below_conduction_band_eV": 4.49}, {"charges": "+2/+1", "above_valence_band_eV": 1.86, "below_conduction_band_eV": 3.92}, {"charges": "+1/0", "above_valence_band_eV": 2.33, "below_conduction_band_eV": 3.45}, {"charges": "0/-1", "above_valence_band_eV": 2.88, "below_conduction_band_eV": 2.89}], "formation_energy_with_fermi_level_at_valence_band_top_eV": {"+3": -0.41, "+2": 0.87, "+1": 2.72, "0": 5.05, "-1": 7.93}, "formation_energy_with_fermi_level_in_mid_gap_eV": 5.05, "growth_for_these_energies": {"chemical_potentials_from_elements_at_0_K_eV": {"N": -1.03, "O": -0.7}, "in_equilibrium_with": ["N₂ gas at 1000 K and 1 bar", "solid CaSeO₃ from the Materials Project"]}, "unpaired_electrons": {"+3": 0, "+2": 1, "+1": 0, "0": 1, "-1": 0}, "capture_of_a_carrier": {"charge_before": 0, "captures": "electron", "zero_phonon_line_eV": 2.89, "relaxation_energy_eV": 2.53, "mean_phonon_energy_meV": null, "huang_rhys_factor": null, "classical_barrier_to_nonradiative_capture_eV": null, "emission_peak_if_radiative_eV": null, "emission_width_at_300_K_eV": null}}, "structure": {"origin_choice": 2, "cell": {"a": 5.055, "c": 11.631}, "sites": [["Ca", "4a", 0, 0.25, 0.125], ["Se", "4b", 0, 0.25, 0.625], ["O", "16f", 0.1319, 0.009, 0.7014]], "relaxed_in": "r²SCAN", "starting_structure": "a calculated one from the Materials Project"}, "ground_state": {"method": "r²SCAN", "program": "our DFT code", "energy_above_hull_meV_per_atom": 0, "magnetic_order": "none"}, "notes_on_the_results": {"notes": ["Aligned by the mean electrostatic potential, HSE06's valence-band top lies 0.84 eV below r²SCAN's, and its conduction-band bottom 0.50 eV above r²SCAN's, whose gap is 4.44 eV with the supercell's settings. Unless it is said below, a deep level stays put while those edges move, so its depth changes by that edge's shift.", "At a charge of −1, it has 1 Se at 1.64 Å and 2 Ca at 2.36 Å, where O had 1 Se at 1.65 Å and 2 Ca at 2.44 to 2.50 Å. At a charge of 0, with one unpaired electron and 87% of the atoms' spin on one N and one O, it has 1 O at 1.24 Å and 1 Ca at 2.46 Å, where O had 1 Se at 1.65 Å and 2 Ca at 2.44 to 2.50 Å (of which 1 Ca is now 2.79 Å away and 1 Se is now 2.05 Å away), and one O atom has moved 1.6 Å towards the defect's site. At a charge of +1, it has 1 O at 1.22 Å and 1 Ca at 2.52 Å, where O had 1 Se at 1.65 Å and 2 Ca at 2.44 to 2.50 Å (of which 1 Ca is now 2.81 Å away and 1 Se is now 2.08 Å away), and lies 0.3 Å off the site, and one O atom has moved 1.5 Å towards the defect's site. At a charge of +2, with one unpaired electron and 93% of the atoms' spin on one N and one O, it has 1 O at 1.30 Å and 1 Ca at 2.45 Å, where O had 1 Se at 1.65 Å and 2 Ca at 2.44 to 2.50 Å (of which 1 Ca is now 3.11 Å away and 1 Se is now 1.92 Å away), and lies 0.7 Å off the site, and one Se atom has moved 0.9 Å away from the defect's site. At a charge of +3, it has 1 O at 1.21 Å and 1 Ca at 2.57 Å, where O had 1 Se at 1.65 Å and 2 Ca at 2.44 to 2.50 Å (of which 1 Ca is now 3.36 Å away and 1 Se is now 2.03 Å away), and lies 0.8 Å off the site, and one Se atom has moved 1.0 Å away from the defect's site.", "By these energies the crystal can't form from O₂ at 1000 K and 1 bar (−1.10 eV for O), so the growth that needs the least of that gas is taken, whether or not it is the best.", "At a charge of 0 the defect can capture an electron from the conduction-band bottom, which frees 2.89 eV. The atoms then rearrange, by 9.2 amu^½ Å in mass-weighted distance, and give 2.53 eV to phonons, so the emission peaks at 0.36 eV. Of that relaxation, 0.43 eV is the correction for the cell's size, mostly for the ions' polarisation beyond it. The motion and its forces are only those within the cell. An atom moves by 1.5 Å or more, so that distance is too long if a like site lies nearer. By the forces that set off that motion, the phonons' mean energy is 55 meV, and so the Huang–Rhys factor is 46. That makes the band 0.88 eV wide at half its height in the cold, and 0.99 eV at 300 K. The two states' parabolas cross 0.01 eV up, which is the classical barrier to capture without light. Any error in HSE06's gap passes into these energies. One pair of parabolas doesn't describe so long a move, so the phonons' energy, the Huang–Rhys factor and the barrier can't be trusted. By these energies so much of what the capture frees goes to phonons that it would hardly give light, so its peak and width are only for information. The electron is taken from its band's edge, though by this method it first traps itself in this crystal, by 1.21 eV, which would lower the zero-phonon line by as much. In our tests in GaN, this method's emission peaks were 0.15 to 0.9 eV too low.", "With the Fermi level less than 0.14 eV above the valence-band top its energy is below zero, so it would form until it had pushed the Fermi level back.", "Another form of this crystal is 1 meV per atom lower, so this one may be unstable to a distortion that this supercell can't hold."]}, "run_times": {"this_property": ["Our DFT code, r²SCAN single point (12 atoms, 75 k-points): 6 s on 4 vCPUs (AMD EPYC).", "Our DFT code, HSE06 single point with band energies (12 atoms, 32 k-points, bands at 1 k-point): 21 s on 16 vCPUs (AMD EPYC).", "Our DFT code, r²SCAN single point with band energies (12 atoms, 128 k-points, bands at 4 k-points): 9 s on 4 vCPUs (AMD EPYC).", "Our DFT code, r²SCAN DFPT Γ-point phonons, permittivity and Born charges with their ground state (12 atoms, 75 k-points, further k-points of its own for the field's response): 24 s on 16 vCPUs (Intel Xeon).", "pydefect, finite-size charge corrections, 19 runs: 2 to 3 s each on 4 vCPUs, summing to 41 s.", "Its runs, timed or not, include those on the perfect crystal, and any on an element, but not those behind its hull of competing phases."]}}